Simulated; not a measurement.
{"formula": "Bi5Ru2O12", "space_group": "C2/m", "property": "magnetic ground state among collinear orders", "method": {"name": "r²SCAN", "program": "dft", "known_error": "On insulators without a U in our tests, it told rightly whether a magnet has a net moment or is an antiferromagnet in 124 of 135, missed measured ordered moments by 0.4 μB on average, and gave an order to 9 of 22 that really have none. Its competing phases and elements may have used one too. Put on one zero, their energies agreed within 0.13 meV per atom in nine of ten, but about one magnetic run in fifty ended in another state."}, "notes": ["The moments are spins alone, and a site's is that within a sphere whose radius is about 0.4 of its atom's shortest bond. That holds only a third to three quarters of a 4d or 5d ion's spin.", "A label such as O1 counts that element's sites, in the structure's order.", "The values with spin–orbit coupling rest on a further run, with no atom moved and the spins started along c. All the others leave it out.", "The ground state's band edges weren't searched for again with spin–orbit coupling, so its gap with that may be too wide. The ground state's two gaps alone don't show whether spin–orbit coupling has inverted the bands.", "The magnetic orders were compared without spin–orbit coupling, which is strong on Ru, and can change which is lowest."], "caution": "Some of these results are doubtful; see the notes after them.", "structure": {"cell": {"a": 12.797, "b": 5.94, "c": 7.562, "beta": 107.76}, "sites": [["Bi", "2a", 0, 0, 0], ["Bi", "4i", 0.3051, 0, 0.1466], ["Bi", "4i", 0.3063, 0, 0.6701], ["Ru", "4h", 0, 0.2359, 0.5], ["O", "4i", -0.0025, 0, 0.6851], ["O", "4i", 0.4988, 0, 0.6689], ["O", "8j", 0.1542, 0.2509, 0.0813], ["O", "8j", 0.1596, 0.2522, 0.5887]], "relaxed_in": "r²SCAN", "starting_structure": "a calculated one from the Alexandria database"}, "values": {"magnetic_order": "antiferromagnetic", "kind_of_order_is_decided_in_this_method": true, "net_moment_μB_per_formula_unit": 0.0, "site_moments_μB": {"Ru": [1.24, -1.24], "O1": [0.16, -0.16], "O4": [0.12, -0.12]}, "with_spin_orbit": {"sizes_of_spin_moments_μB": {"Ru": 1.22, "O": {"from": 0.0, "to": 0.16}}}, "without_it_on_the_same_k_points": {"sizes_of_spin_moments_μB": {"Ru": 1.24, "O": {"from": 0.0, "to": 0.16}}}, "list_of_orders": [{"order": "the ground state's order (spins opposed in none of the Ru–Ru pairs at 2.80 Å, all at 3.15 Å, half at 6.42 Å and none at 7.60 Å)", "energy_meV_per_magnetic_atom": -67}, {"order": "spins opposed in none of the Ru–Ru pairs at 2.80 Å, all at 3.15 Å, half at 6.42 Å and all at 7.60 Å", "energy_meV_per_magnetic_atom": -67}, {"order": "spins opposed in none of the Ru–Ru pairs at 2.80 Å, none at 3.15 Å, all at 6.42 Å and all at 7.60 Å", "energy_meV_per_magnetic_atom": -35}, {"order": "spins opposed in none of the Ru–Ru pairs at 2.80 Å, none at 3.15 Å, all at 6.42 Å and none at 7.60 Å", "energy_meV_per_magnetic_atom": -31}, {"order": "parallel spins", "energy_meV_per_magnetic_atom": 0}, {"order": "spins opposed in all of the Ru–Ru pairs at 2.80 Å, all at 3.15 Å, all at 6.42 Å and none at 7.60 Å", "energy_meV_per_magnetic_atom": 79}]}, "ground_state": {"method": "r²SCAN", "program": "dft", "energy_above_hull_meV_per_atom": 22}, "notes_on_the_results": {"notes": ["By their coarse meshes of k-points, the list's energies can be several meV off.", "Spins are parallel out to 2.80 Å, and opposed in all of the Ru–Ru pairs at 3.14 Å. The spins form (110) layers 2.5 to 2.8 Å apart, two up and two down.", "This is the lowest state found from 13 collinear starts. The list's distances and energies, per Ru, are from rougher runs with fewer k-points, on the structure relaxed from parallel spins. With the two compared states relaxed and with the full k-points, this state lies 76 meV per Ru below parallel spins. The list leaves out further states, from −4.0 up. In the list, the state at +79 is a metal.", "Without a U, the gap in r²SCAN of a compound with moments on an open d shell can be several times too narrow."]}}